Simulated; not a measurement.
{"formula": "Ba3MgSi2O8", "space_group": "P-3", "property": "electric field gradients and quadrupole couplings", "method": {"name": "r²SCAN", "program": "dft", "known_error": "In our tests on 74 crystals, 83 quadrupole couplings of various elements lay typically 10% from the measured ones, and within 25% four times in five, though small ones can be far off."}, "notes": ["The gradients are for atoms at rest. Vzz is the tensor's principal value of largest size. A coupling is the size of eQVzz/h, for the isotope's tabulated quadrupole moment Q (Stone, IAEA, INDC(NDS)-0833, 2021). A site's number counts its element's sites in the structure's order.", "The remaining notes are on the crystal's structure and ground state.", "The gap in r²SCAN is typically 20 to 30% too narrow, by our tests."], "structure": {"cell": {"a": 9.727, "c": 7.284}, "sites": [["Ba", "1a", 0, 0, 0], ["Ba", "2d", "1/3", "2/3", 0.0085], ["Ba", "6g", 0.0021, 0.3341, 0.6811], ["Mg", "1b", 0, 0, 0.5], ["Mg", "2d", "1/3", "2/3", 0.5178], ["Si", "6g", 0.0093, 0.3379, 0.2427], ["O", "6g", 0.0013, 0.8254, 0.6756], ["O", "6g", 0.0514, 0.3572, 0.0275], ["O", "6g", 0.1562, 0.6656, 0.701], ["O", "6g", 0.1558, 0.4903, 0.3513]], "relaxed_in": "r²SCAN", "starting_structure": "a calculated one from the Materials Project"}, "values": {"sites": {"Ba1": {"Vzz_1e21_V_per_m2": -11.6, "asymmetry": 0.0, "isotope": "137Ba", "quadrupole_coupling_size_MHz": 66.2, "highest_NQR_line_MHz": 33.1}, "Ba2": {"Vzz_1e21_V_per_m2": -6.03, "asymmetry": 0.0, "isotope": "137Ba", "quadrupole_coupling_size_MHz": 34.4, "highest_NQR_line_MHz": 17.2}, "Ba3": {"Vzz_1e21_V_per_m2": 5.15, "asymmetry": 0.29, "isotope": "137Ba", "quadrupole_coupling_size_MHz": 29.4, "highest_NQR_line_MHz": 14.9}, "Mg1": {"Vzz_1e21_V_per_m2": -0.121, "asymmetry": 0.0, "Vzz_axis": "along c", "isotope": "25Mg", "quadrupole_coupling_size_MHz": 0.584, "highest_NQR_line_MHz": 0.175}, "Mg2": {"Vzz_1e21_V_per_m2": -0.041, "asymmetry": 0.0, "Vzz_axis": "along c", "isotope": "25Mg", "quadrupole_coupling_size_MHz": 0.195, "highest_NQR_line_MHz": 0.058}, "Si": {"Vzz_1e21_V_per_m2": -2.3, "asymmetry": 0.22}, "O1": {"Vzz_1e21_V_per_m2": 4.63, "asymmetry": 0.19, "isotope": "17O", "quadrupole_coupling_size_MHz": 2.87, "highest_NQR_line_MHz": 0.853}, "O2": {"Vzz_1e21_V_per_m2": 3.29, "asymmetry": 0.33, "isotope": "17O", "quadrupole_coupling_size_MHz": 2.04, "highest_NQR_line_MHz": 0.599}, "O3": {"Vzz_1e21_V_per_m2": 4.97, "asymmetry": 0.15, "isotope": "17O", "quadrupole_coupling_size_MHz": 3.08, "highest_NQR_line_MHz": 0.919}, "O4": {"Vzz_1e21_V_per_m2": 4.72, "asymmetry": 0.12, "isotope": "17O", "quadrupole_coupling_size_MHz": 2.92, "highest_NQR_line_MHz": 0.875}}}, "ground_state": {"method": "r²SCAN", "program": "dft", "energy_above_hull_meV_per_atom": 3, "magnetic_order": "none"}, "run_times": {"this_property": ["r²SCAN single point with electric field gradients (42 atoms, 80 k-points): 14 s on 16 vCPUs (AMD EPYC)."]}}